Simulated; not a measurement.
{"formula": "GaTe", "space_group": "C2/m", "property": "band gap", "method": {"name": "HSE06, without phonons or spin–orbit coupling, but for the values that name the coupling", "program": "dft", "known_error": "In our tests on 27 semiconductors to which it gave under 1 eV, HSE06 missed the measured gap by 0.2 eV on average."}, "notes": ["HSE06's band edges were sought on its k-mesh, at points where the ground state's bands lie at or near their edges, and where its own levels pointed to a narrower gap. So a place that symmetry doesn't fix is usually taken from those bands, and is only rough.", "The change that spin–orbit coupling makes to the gap is from HSE06 made self-consistent with it.", "In our tests on 16 gaps under 4 eV, HSE06 with the coupling was 0.2 eV narrower than measured on average, and it can be 1 eV narrower in an ionic crystal.", "Coordinates of k are in the reciprocal axes of the conventional cell.", "The remaining notes are on the crystal's structure and ground state.", "A crystal with this formula and space group has been made, but this one began from another, predicted structure, and needn't have the same arrangement of atoms."], "structure": {"cell": {"a": 10.251, "b": 4.079, "c": 6.315, "beta": 103.07}, "sites": [["Ga", "4i", 0.1083, 0, 0.4527], ["Te", "4i", 0.3303, 0, 0.7817]], "relaxed_in": "r²SCAN+rVV10", "starting_structure": "a calculated one from the Alexandria database"}, "values": {"band_gap_eV": 0.5, "gap_type": "indirect", "valence_top_at": "zone-boundary point k = (1, 0, 0)", "conduction_bottom_at": "zone-boundary point k = (0, 0, 0.5)", "least_direct_gap_eV": 1.36, "least_direct_gap_at": "near k = (0.76, 0, −0.14)", "band_gap_with_spin_orbit_eV": 0.43, "least_direct_gap_with_spin_orbit_eV": 1.28}, "measured": ["Measured on GaTe (monoclinic layered, C2/m): band gap 1.66 eV (photoluminescence).", "Measured on GaTe (monoclinic, C2/m): band gap 1.7 eV.", "Measured on GaTe (layered, C2/m): band gap 1.8 eV (0 K).", "Measured on GaTe (P63/mmc): smallest direct gap 1.45 eV (film, optical transmission)."], "ground_state": {"method": "r²SCAN+rVV10", "program": "dft", "energy_above_hull_meV_per_atom": 88, "band_gap_eV": 0.16, "band_gap_with_spin_orbit_eV": 0.11, "magnetic_order": "none"}, "notes_on_the_results": {"notes": ["The remaining notes are on the crystal's structure and ground state.", "The crystal lies 88 meV per atom above another structure of this formula, a measured one (COD 2107252) in space group C2/m too but with its atoms arranged differently."]}, "run_times": {"this_property": ["HSE06 single point with band energies, 2 runs (4 atoms, bands at 2 k-points): 7 s (30 k-points) and 11 s (128 k-points) on 16 vCPUs (AMD EPYC).", "HSE06+SOC single point with band energies (4 atoms, 30 k-points, bands at 2 k-points): 34 s on 16 vCPUs (AMD EPYC).", "Together these used 14 vCPU-minutes."]}}